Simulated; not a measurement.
{"formula": "HoAu3", "space_group": "Pmmn", "property": "relaxed structure and ground state", "method": {"name": "r²SCAN0", "program": "our DFT code", "in_general": "The crystal is relaxed with density functional theory in our DFT code, a plane-wave PAW code, using r²SCAN0, a hybrid of r²SCAN with a quarter of exact exchange, with spin. DFT starts from a learned potential's guess (PET-MAD or PET-OMat) where that lies near the starting structure, and from the starting structure too where the guess goes far. A few collinear magnetic orders are tried wherever a moment survives, and the relaxation keeps the starting symmetry unless such an order lowers it. All this is at 0 K, for perfectly ordered crystals, without zero-point energy, spin–orbit coupling, a Hubbard U or long-range dispersion forces. Here r²SCAN relaxes each crystal first and searches its magnetic orders. r²SCAN0 then relaxes it again on a coarser k-mesh, and its energy is corrected to the usual mesh by the change that r²SCAN shows between the two. In HSE06, where we tested it, that leaves an error of about 2 meV per atom in an insulator, and up to 20 in a metal. Where both functionals give a crystal no moments and a gap of over 0.15 eV, and r²SCAN shows that the coarser mesh displaces its structure, that is corrected in the same way.", "caveats": ["Holding 4f in the core can leave false steps in formation energy against La and Lu, which keep it in the valence. We haven't measured them in r²SCAN0. A frozen 4f shell overstates the lanthanides' contraction. In our r²SCAN tests against measured cells, insulators' volumes were typically 2% too large with Pr or Nd and 1 to 2% too small with Dy to Tm, against 0.5% too large with Y, La or Lu.", "Our PAW files hold the 4f electrons of Ho in the core, as those of a trivalent ion, so its 4f moments and levels are left out unless a method treats that shell by name."]}, "notes": ["Ho is calculated as trivalent, with its 4f electrons held in the core, so their moment and levels are left out. Its PAW file is pslibrary's, regenerated by Quantum ESPRESSO 7.5's atomic code with an added f projector that was set by agreement with VASP.", "Holding 4f in the core can leave false steps in formation energy against La and Lu, which keep it in the valence. We haven't measured them in r²SCAN0. A frozen 4f shell overstates the lanthanides' contraction. In our r²SCAN tests against measured cells, insulators' volumes were typically 2% too large with Pr or Nd and 1 to 2% too small with Dy to Tm, against 0.5% too large with Y, La or Lu.", "r²SCAN0 began from r²SCAN's result, and ran on a coarser k-mesh. Its energy is corrected to the usual mesh by the change that r²SCAN shows between the two, which in a metal leaves it uncertain by 5 to 20 meV per atom."], "structure": {"origin_choice": 2, "cell": {"a": 4.974, "b": 6.169, "c": 5.048}, "sites": [["Ho", "2a", 0.25, 0.25, 0.1552], ["Au", "2b", 0.25, 0.75, 0.1658], ["Au", "4e", 0.25, -0.0078, 0.659]], "relaxed_in": "r²SCAN0", "starting_structure": "a measured one from the Crystallography Open Database", "before_relaxation": {"space_group": "Pmmn", "origin_choice": 2, "cell": {"a": 4.966, "b": 6.06, "c": 5.086}, "sites": [["Ho", "2a", 0.25, 0.25, 0.155], ["Au", "2b", 0.25, 0.75, 0.155], ["Au", "4e", 0.25, 0, 0.655]]}}, "values": {"volume_Å3_per_atom": 19.36, "density_g_per_cm3": 16.2, "formation_energy_eV_per_atom": -0.771, "band_gap_eV": 0.0, "magnetic_order_without_4f_moments": "none"}, "measured": ["Measured at an unlisted temperature: a = 4.966 Å, b = 6.060 Å and c = 5.086 Å (McMasters et al., Journal of the Less Common Metals, 1971; COD 1510499). The relaxed volume is 1.2% larger. In the measured cell, the relaxed fractional coordinates put every atom within 0.06 Å of its measured place."], "notes_on_the_results": {"notes": ["Relaxed HoAu₃: space group Pmmn, 8 atoms in the primitive cell, 19.36 Å³ per atom, 16.20 g/cm³", "Neighbours: Ho has 12 Au at 2.97 to 3.08 Å [anticuboctahedron]. Au1 has 8 Au (2 at 2.90, 2 at 2.96 and 4 at 3.08 Å) and 4 Ho (2 at 2.97 and 2 at 3.08 Å) [anticuboctahedron]. Au2 has 8 Au at 2.90 to 3.18 Å and 4 Ho (1 at 2.97, 1 at 3.00 and 2 at 3.05 Å) [anticuboctahedron].", "Formation energy: −0.771 eV per atom, from hcp Ho (space group P6_3/mmc, with weak ferromagnetic 5d moments in r²SCAN0) and fcc Au (space group Fm-3m).", "Magnetism: no moments. Ho's 4f moment is left out, since its 4f electrons are held in the core. No lower state with moments came from a search in r²SCAN.", "r²SCAN had relaxed the crystal to 19.49 Å³ per atom.", "Band gap (r²SCAN0): none, so it is a metal."]}, "run_times": {"this_calculation": ["Our DFT code, r²SCAN single point, 7 runs (8 atoms): from 7 s (72 k-points, spin-polarised) to 21 s (588 k-points) on 4 vCPUs (AMD EPYC), summing to 84 s.", "Our DFT code, r²SCAN relaxation, 2 runs (8 atoms): 7 s (240 k-points, 5 steps) and 13 s (588 k-points, 6 steps) on 16 vCPUs (AMD EPYC).", "Our DFT code, r²SCAN0 relaxation (8 atoms, 72 k-points, 5 steps): 2.7 min on 16 vCPUs (AMD EPYC).", "Together these used 54 vCPU-minutes."]}}